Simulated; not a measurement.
{"formula": "CsUO3Cl", "space_group": "P2_1/m", "property": "electronic permittivity and Born charges", "method": {"name": "HSE06 perturbation theory, with the ions held, on the structure from r²SCAN", "program": "dft", "known_error": "In our tests of HSE06 on 19 crystals without moments, the electronic permittivity was typically 2% from the measured one, and at worst 35% too low, but no tested crystal had Pa or a heavier actinide."}, "notes": ["The indices and the reflectance, at normal incidence, hold well below the gap and above the vibrations, and the polarisability is by Clausius and Mossotti's relation. A single permittivity is a mean over directions, and the single index and the reflectance follow from the mean electronic permittivity. The principal indices are listed lowest first, and the birefringence is their spread.", "Tensors have x along a and y in the plane of a and b, and a Born tensor is that of the atom at its site's listed position, with a row for each direction of the field. An element's sites are numbered in the structure's order.", "The structure's stability wasn't tested in HSE06.", "The values leave out spin–orbit coupling.", "The remaining notes are on the crystal's structure and ground state.", "Where empty 5f levels set the gap, that in r²SCAN can be far narrower than a hybrid functional's, and we haven't tested it against measurement.", "With spin–orbit coupling a gap in r²SCAN is usually too narrow, so it needn't be nearer the real one than the gap without."], "structure": {"cell": {"a": 7.835, "b": 4.138, "c": 8.89, "beta": 105.58}, "sites": [["Cs", "2e", 0.148, 0.25, 0.2527], ["U", "2e", 0.3815, 0.25, 0.8309], ["O", "2e", 0.175, 0.25, 0.8894], ["O", "2e", 0.5529, 0.25, 0.0815], ["O", "2e", 0.5742, 0.25, 0.7548], ["Cl", "2e", 0.7796, 0.25, 0.4082]], "relaxed_in": "r²SCAN", "starting_structure": "a measured one from the Crystallography Open Database"}, "values": {"electronic_permittivity": 3.03, "refractive_index": 1.74, "principal_refractive_indices": [1.666, 1.711, 1.844], "birefringence": 0.178, "reflectance_below_the_gap": 0.073, "electronic_polarisability_Å3_per_formula_unit": 13.4, "electronic_permittivity_tensor": [[2.82, 0, 0.07], [0, 3.4, 0], [0.07, 0, 2.89]], "born_charges_e": [{"site": "Cs", "mean": 1.43, "tensor": [[1.76, 0, -0.09], [0, 1.23, 0], [-0.16, 0, 1.3]]}, {"site": "U", "mean": 5.4, "tensor": [[4.95, 0, -0.08], [0, 6.85, 0], [0.04, 0, 4.4]]}, {"site": "O1", "mean": -1.5, "tensor": [[-2.86, 0, 0.51], [0, -0.86, 0], [-0.04, 0, -0.78]]}, {"site": "O2", "mean": -2.6, "tensor": [[-0.71, 0, -0.7], [0, -4.69, 0], [-0.72, 0, -2.4]]}, {"site": "O3", "mean": -1.45, "tensor": [[-2.43, 0, 0.6], [0, -0.93, 0], [1.13, 0, -0.99]]}, {"site": "Cl", "mean": -1.28, "tensor": [[-0.71, 0, -0.24], [0, -1.6, 0], [-0.25, 0, -1.53]]}]}, "ground_state": {"method": "r²SCAN", "program": "dft", "energy_above_hull_meV_per_atom": 0, "magnetic_order": "none"}, "run_times": {"this_property": ["HSE06 single point (12 atoms, 18 k-points): 55 s on 16 vCPUs (AMD EPYC).", "HSE06 DFPT permittivity and Born charges with their ground state (12 atoms, 18 k-points): 8.3 min on 16 vCPUs (AMD EPYC).", "Together these used 2.5 vCPU-hours."]}}